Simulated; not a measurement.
{"formula": "Ti", "space_group": "P6_3/mmc", "property": "dilute substitutional solute", "of": {"solute": "Ru"}, "method": {"name": "r²SCAN supercell, relaxed in a fixed cell and corrected for its strain", "program": "dft", "known_error": "In pure non-magnetic metals, plain r²SCAN missed 22 measured heats of solution by 0.13 eV on average and up to 0.5, 32 changes of volume by 0.6 Å³ and up to 3.8, with transition metals' the worst, and 18 bindings with a vacancy by 0.07 eV and up to 0.2, and all three heats at saturation were 0.3 to 0.7 eV too high."}, "notes": ["One atom of Ru took the place of one of Ti in a supercell of 48 atoms that repeats every 9.3 Å, and the atoms were relaxed in the fixed cell.", "No site between the atoms was calculated. Each relaxation kept its starting symmetry, so a lower form with less would have been missed. Zero-point motion and the entropy of vibrations are left out.", "The remaining notes are on the crystal's structure and ground state.", "A real form can lie above another if it is made at high pressure or temperature. DFT can also misrank two forms, as r²SCAN puts rutile above anatase, and hcp Co above bcc."], "caution": "The crystal's structure or ground state is in some doubt; see the notes after the results.", "values": {"replaces": "Ti", "heat_of_solution_from_its_element_eV": -0.26, "heat_of_solution_at_saturation_eV": 1.48, "change_of_volume_Å3_per_solute_atom": -6.2, "strongest_binding_with_a_neighbouring_vacancy_eV": 0.52}, "structure": {"cell": {"a": 2.936, "c": 4.638}, "sites": [["Ti", "2c", "1/3", "2/3", 0.25]], "relaxed_in": "r²SCAN", "starting_structure": "a measured one from the Crystallography Open Database"}, "ground_state": {"method": "r²SCAN", "program": "dft", "energy_above_hull_meV_per_atom": 22, "magnetic_order": "none"}, "notes_on_the_results": {"notes": ["Its heat of solution is −0.26 eV, counted from hcp Ru (space group P6_3/mmc), so dissolving it gives off heat. At saturation the heat is 1.48 eV, with a chemical potential, counted from the element at 0 K, of −1.74 eV for Ru, in equilibrium with solid Ti₄Ru (structure by analogy). That heat depends on how stable solid Ti₄Ru really is, for which only a predicted structure was used. The higher that is, the less dissolves.", "Relaxing moves the nearest atoms: 12 Ti by 0.04 Å inwards on average. By the cell's stress and the host's bulk modulus, each atom of Ru would shrink the crystal by 6.2 Å³, or 36% of a mean atom's volume. For the fixed cell's strain, 0.01 eV has been taken off its energy there. The Ru has next to no moment.", "Its binding energy with a vacancy of Ti at 2.87 Å is 0.52 eV, so they attract. There the Ru moves 0.30 Å away from the empty site. With other neighbours it is 0.41 eV for Ti at 2.94 Å. Each is counted from the solute and the vacancy in cells of their own, with every cell corrected for its strain.", "The remaining notes are on the crystal's structure and ground state.", "The crystal lies 22 meV per atom above another structure of this formula, one from the Materials Project in space group P6/mmm."]}, "run_times": {"this_property": ["Choice of a supercell: 3 s on 16 vCPUs (AMD EPYC).", "r²SCAN single point, 3 runs (2 atoms, 6,048 k-points): 6 to 9 s each on 4 vCPUs (AMD EPYC), summing to 24 s.", "r²SCAN single point, 9 runs: from 87 s (48 atoms, 252 k-points) to 7.5 min (47 atoms, 252 k-points, spin-polarised) on 16 vCPUs, summing to 34 min.", "r²SCAN single point, 2 runs (47 atoms, 252 k-points, spin-polarised): 6.5 to 9.3 min each on 32 vCPUs (AMD EPYC).", "r²SCAN relaxation in a fixed cell, 11 runs (3×3×3 k-mesh): from 34 s (48 atoms, 4 steps) to 12 min (47 atoms, spin-polarised, 13 steps) on 16 vCPUs (AMD EPYC), summing to 27 min.", "Together these used 25 vCPU-hours.", "Its runs, timed or not, include those on the perfect crystal, but not any shared ones behind its elements' energies and its competing phases."]}}